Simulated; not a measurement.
{"material": "amorphous Sn₃₉Ga₃₇In₂₄ oxide", "nominal_atomic_percent": {"Ga": 13.73, "In": 8.91, "O": 62.89, "Sn": 14.47}, "how_its_cells_were_made": "The learned potential PET-MAD-S 1.6 cooled 6 melts of about 98 atoms (starting temperature 3200 to 4300 K) at 71 to 94 K/ps, with its pressure corrected to DFT's, to 45% of their starting temperature, and then to 300 K in a few ps. VASP, in r²SCAN+rVV10 without spin, then relaxed each glass's atoms and volume at 0 K. Springs kept the hot anions from pairing. So fast a quench leaves more disorder than a real glass has, and the composition may really crystallise or unmix.", "cell": "Number 4 of 6. One cell's values scatter about the glass's.", "atoms_in_the_cell": {"Ga": 13, "In": 9, "O": 61, "Sn": 14}, "structure": {"method": "A learned potential's quench, last relaxed in r²SCAN+rVV10 by our DFT code.", "cubic_cell_side_angstrom": 10.592, "positions_angstrom": {"Ga": [[6.53, 0.43, 6.84], [6.92, 8.95, 1.5], [1.16, 4.23, 8.47], [0.98, 10.07, 7.48], [5.58, 9.79, 4.51], [9.17, 9.62, 5.42], [5.75, 7.06, 6.56], [2.02, 2.6, 2.53], [2.69, 8.16, 0.76], [3.28, 4.99, 6.25], [10.4, 4.9, 3.92], [1.42, 6.89, 8.76], [4.27, 0.06, 1.97]], "In": [[3.68, 1.63, 7.54], [5.66, 4.33, 2.38], [4.5, 6.12, 9.18], [9.43, 1.51, 8.23], [1.85, 10.07, 4.14], [4.57, 2.2, 4.4], [1.09, 2.46, 5.56], [7.24, 1.21, 0.35], [2.18, 5.42, 1.18]], "O": [[8.65, 0.08, 9.8], [5.54, 5.83, 3.98], [4.9, 0.52, 5.96], [3.93, 3.18, 6.05], [0.56, 0.3, 9.25], [0.96, 1.23, 1.61], [5.99, 2.78, 0.92], [2.75, 9.89, 1.1], [6.47, 3.14, 4.12], [0.02, 3.0, 9.16], [10.58, 9.47, 1.15], [9.75, 10.47, 7.02], [0.66, 8.54, 8.66], [8.54, 4.82, 4.04], [7.13, 2.21, 6.87], [2.36, 6.72, 7.16], [8.55, 7.48, 8.81], [8.01, 4.67, 7.01], [5.58, 10.26, 0.65], [7.89, 10.45, 1.94], [10.2, 10.57, 4.08], [5.43, 0.64, 3.28], [7.45, 6.94, 5.82], [5.58, 7.8, 8.19], [1.74, 4.03, 6.79], [6.3, 0.08, 8.58], [3.43, 6.95, 1.94], [3.66, 3.61, 2.92], [8.95, 2.2, 1.52], [1.76, 1.09, 6.92], [1.13, 7.24, 0.46], [5.11, 2.85, 8.7], [2.46, 1.42, 4.03], [2.83, 6.12, 4.73], [1.83, 9.21, 6.03], [9.3, 5.28, 0.16], [1.19, 8.14, 3.6], [7.34, 10.05, 5.46], [7.09, 5.82, 1.83], [2.31, 5.37, 9.46], [6.46, 5.27, 9.44], [0.66, 3.31, 3.74], [3.45, 1.64, 1.18], [4.25, 4.89, 0.49], [2.64, 2.52, 9.4], [10.56, 5.74, 5.53], [4.91, 8.21, 5.41], [0.38, 5.79, 2.47], [9.64, 2.53, 6.09], [6.23, 8.35, 3.14], [8.09, 2.67, 9.52], [8.97, 7.85, 3.54], [1.24, 3.64, 1.04], [3.77, 9.34, 3.44], [3.53, 0.03, 9.05], [8.74, 7.93, 0.82], [4.87, 5.49, 7.13], [9.97, 8.09, 6.15], [6.25, 7.92, 0.1], [3.55, 7.91, 9.77], [10.57, 5.75, 8.27]], "Sn": [[9.79, 0.45, 2.16], [7.99, 3.37, 5.36], [9.12, 6.47, 7.04], [10.4, 7.67, 2.14], [4.17, 7.31, 3.73], [1.27, 7.3, 5.55], [9.89, 3.49, 0.36], [7.43, 6.62, 3.73], [2.07, 0.78, 10.41], [9.68, 9.02, 9.82], [4.27, 3.0, 10.52], [5.1, 9.3, 9.4], [6.86, 3.67, 8.33], [7.69, 6.43, 10.51]]}}, "density": {"method": "The volume that VASP's r²SCAN+rVV10 gave after the learned potential's quench.", "known_error": "It was 4% from the measured density (root mean square) in 45 oxide glasses and dense films.", "g_per_cm3": 6.4}, "thermal_conductivity": {"method": "Calculated by the harmonic theory of Allen and Feldman, in r²SCAN+rVV10 without spin, by our plane-wave PAW DFT code. That relaxed the cell's atoms again at its volume, to 0.003 eV/Å, and found its force constants by perturbation theory, at 500 eV and Γ. They were interpolated to 4×4×4 wavevectors, with the long-ranged forces of the Born charges. A mode's diffusivity sums its couplings to the others by the heat flux, and we gave that sum's delta function a Gaussian's standard deviation of 1.1 meV, which is four spacings of the lower half of the modes. The modes have Bose–Einstein statistics, and the structure is frozen at every temperature. Anharmonicity, the long free paths of sound waves, any electrons' heat and a film's interfaces are left out.", "known_error": "It usually reads low, and it failed its check on films. For about 55 bulk oxide glasses at room temperature, it gave a median 0.8 of the measured value, and 0.65 to 1.1 for eight in ten. About a quarter of those were measured as diffusivities, which we multiplied by our own heat capacities. For 19 oxide and nitride films the median was 0.8 too, but that range was 0.5 to 1.6, and it predicted the changes between one laboratory's films no better than assuming none. In–Zn and In–Ga–Zn oxides read 0.45 to 0.75, and no oxide of Hf or Zr could be checked. Other temperatures are nearly unchecked, and the cold values can be much lower still, as Si₃N₄'s was at 100 K.", "at_300_k_w_per_m_k": 0.855, "along_x_y_and_z_at_300_k_w_per_m_k": [0.817, 0.934, 0.812], "by_temperature_w_per_m_k": {"100 K": 0.467, "150 K": 0.623, "200 K": 0.729, "250 K": 0.803, "300 K": 0.855, "400 K": 0.918, "500 K": 0.953, "600 K": 0.973}}, "dielectric_response": {"method": "Perturbation theory in r²SCAN+rVV10 by our DFT code, on a shifted 2×2×2 mesh, with the ions' part from the harmonic modes at Γ. One soft mode can dominate that part in a cell.", "known_error": "These weren't themselves checked against measurements. In 356 oxide cells both constants were a median 2% above those of a method in VASP, whose static constant erred by about 25% against measured oxides. That one was 1.6 to 1.8 times too high for five of nine films with much La or Zr, and only 0.4 to 0.6 of the four highest measured constants, those of Nb₂O₅, SrTa₂O₆, LaLuO₃ and a bismuth borate.", "electronic_dielectric_constant": 4.23, "static_dielectric_constant": 16.0, "mean_born_charges_e": {"Ga": 3.07, "In": 3.39, "O": -2.08, "Sn": 4.03}}, "run_times": ["r²SCAN+rVV10 relaxation, perturbation theory with a field and Allen–Feldman sums in our DFT code (97 atoms): 439 s on 16 vCPUs (AMD EPYC)."]}